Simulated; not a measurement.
{"formula": "Cu6CrO8", "space_group": "Pm-3", "property": "magnetic ground state among collinear orders", "method": {"name": "r²SCAN+U (U = 1 eV on Cr)", "program": "dft", "known_error": "On oxides and halides with a U in our tests, it told rightly whether a magnet has a net moment or is an antiferromagnet in 158 of 184, missed measured ordered moments by 0.3 μB on average, and gave an order to 10 of 11 that really have none. Its competing phases and elements may have used one too. Put on one zero, their energies agreed within 0.13 meV per atom in nine of ten, but about one magnetic run in fifty ended in another state."}, "notes": ["The moments are spins alone, and a site's is that within a sphere whose radius is about 0.4 of its atom's shortest bond.", "r²SCAN binds monovalent Cu in oxides too weakly against divalent Cu and the metal, by about 0.1 eV for each Cu atom in our test against measurement. So it makes Cu₂O unstable against CuO and Cu, though the real one is stable."], "caution": "Some of these results are doubtful; see the notes after them.", "structure": {"cell": {"a": 5.391}, "sites": [["Cu", "6f", 0.2523, 0, 0.5], ["Cr", "1a", 0, 0, 0], ["O", "8i", 0.2269, 0.2269, 0.2269]], "relaxed_in": "r²SCAN+U (U = 1 eV on Cr)", "starting_structure": "a calculated one from the Alexandria database"}, "values": {"magnetic_order": "antiferromagnetic", "kind_of_order_is_decided_in_this_method": true, "net_moment_μB_per_formula_unit": 0.0, "site_moments_μB": {"Cu": [0.52, -0.52], "Cr": [2.1, -2.1], "O": [0.22, -0.22, 0.13, -0.13, 0.02, -0.02]}, "list_of_orders": [{"order": "the ground state's order (spins opposed in all of the Cu–Cu pairs at 2.67 Å, none at 2.72 Å and half of the Cr–Cu pairs at 3.02 Å)", "energy_meV_per_magnetic_atom": -26}, {"order": "spins opposed in 2/3 of the Cu–Cu pairs at 2.67 Å, 2/3 at 2.72 Å and half of the Cr–Cu pairs at 3.02 Å", "energy_meV_per_magnetic_atom": -22}, {"order": "spins opposed in none of the Cu–Cu pairs at 2.67 Å, all at 2.72 Å and half of the Cr–Cu pairs at 3.02 Å", "energy_meV_per_magnetic_atom": -22}, {"order": "spins opposed in none of the Cu–Cu pairs at 2.67 Å, none at 2.72 Å and 1/3 of the Cr–Cu pairs at 3.02 Å", "energy_meV_per_magnetic_atom": 0}]}, "ground_state": {"method": "r²SCAN+U", "program": "dft", "energy_above_hull_meV_per_atom": 141}, "notes_on_the_results": {"notes": ["By their coarse meshes of k-points, the list's energies can be several meV off.", "Spins are opposed in all of the Cu–Cu pairs at 2.67 Å and in none at 2.72 Å.", "This is the lowest state found from 15 collinear starts. The list's distances and energies, per Cu or Cr atom, are from rougher runs with fewer k-points, on the structure relaxed from parallel spins. With the two compared states relaxed and with the full k-points, this state lies 31 meV per Cu or Cr atom below the state that parallel spins led to. Some spins of a parallel start turned over by themselves, so there is no relaxed parallel state to compare with. One of the rougher runs did end with its spins parallel (no moment on Cu), at +25 on the list's scale. The list leaves out further states, from −10.9 up. In the list, the state at 0 is a metal.", "In its magnetic order, a distortion strains the crystal by up to 2.5% and shifts atoms by up to 0.09 Å, which is averaged out in the structure that is given. Before that averaging, Cr has 8 O at 2.08 to 2.14 Å.", "The electrons with a U may settle in several states, and this is the lowest that a search found in this cell. A run that starts from free atoms' orbitals, with high parallel spins, ends instead in a metal. That lies 11 meV per atom above the lowest state that a search of the orbitals finds, with both on a starting guess that a learned potential had relaxed and DFT hadn't.", "The crystal has moments on Cu, which has no U, and in our tests on such compounds so narrow a gap in r²SCAN+U was typically a seventh of HSE06's."]}}